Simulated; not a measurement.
{"formula": "Na3LiZnTeO6", "space_group": "C2", "property": "orbital make-up of the electronic states", "method": {"name": "r²SCAN, with Löwdin's projections of the states", "program": "our DFT code", "known_error": "In our tests on 61 crystals, our DFT code and VASP agreed within 0.05 eV on a centre and 1 point on a share nine times in ten, but another choice of orbitals often changes a share by 10 to 60% of itself, and typically moves a centre by 0.1 eV, or by 0.3 for an early metal's d and 0.7 for a metal's p."}, "notes": ["Our DFT code projects the states on free atoms' orbitals, made orthogonal by Löwdin's method, and our own script averages over energy, so counts and shares are approximate.", "A shell's centre is the mean energy of the middle 80% of its filled states, over all its element's atoms, and its marks are the means around their 10% and 90% points. Its count includes its share of the bonds, so a formally empty shell has one too.", "What a shell has below the lowest energy that is counted, as in the 2s bands of N, O and F, is left out, so its count can be short.", "In our tests against measurement (in arXiv:1505.05245 and arXiv:2007.11150), r²SCAN put the d states of Zn and Cd 1.6 to 3.2 eV too high.", "Energies are from the valence-band top, and states are counted down to −12 eV, or −17 for Zn 3d and Te 5s. A shell may have gaps between its marks, so its centre is a mean and needn't be a level. Weight in a distant band can pull a mark far out, and the centre too.", "The shares of the highest filled and the lowest empty state are means over any states that are degenerate with them. Those within 0.3 eV can differ, since a flatter band nearby can outweigh that state.", "These states are calculated without spin–orbit coupling, which would split Te 5p.", "The remaining notes are on the crystal's structure and ground state.", "The gap in r²SCAN is typically 20 to 30% too narrow, by our tests."], "caution": "Some of these results are doubtful; see the notes after them.", "structure": {"cell": {"a": 5.335, "b": 9.2, "c": 5.606, "beta": 108.7}, "sites": [["Na", "2a", 0, 0, 0], ["Na", "2a", 0, 0.3184, 0], ["Na", "2a", 0, 0.6713, 0], ["Li", "2b", 0, 0.1623, 0.5], ["Zn", "2b", 0, 0.8309, 0.5], ["Te", "2b", 0, 0.4961, 0.5], ["O", "4c", 0.2149, 0.6501, 0.706], ["O", "4c", 0.2253, 0.3463, 0.7072], ["O", "4c", 0.2331, 0.4929, 0.2955]], "relaxed_in": "r²SCAN", "starting_structure": "a calculated one from the Open Quantum Materials Database"}, "values": {"filled_shells": {"Zn 3d": {"electrons_per_atom": 9.9, "centre_eV": -4.04, "lower_mark_eV": -5.0, "upper_mark_eV": -2.0}, "Te 5s": {"electrons_per_atom": 0.7, "centre_eV": -8.98, "lower_mark_eV": -9.1, "upper_mark_eV": -8.9}, "Te 5p": {"electrons_per_atom": 1.3, "centre_eV": -5.01, "lower_mark_eV": -5.4, "upper_mark_eV": -3.6}, "O 2p": {"electrons_per_atom": 5.2, "centre_eV": -2.14, "lower_mark_eV": -5.0, "upper_mark_eV": -0.4}}, "shares_within_0.3_eV_of_the_valence_band_top_percent": {"O 2p": 85, "Zn 3d": 13, "the rest": 2}, "shares_within_0.3_eV_of_the_conduction_band_bottom_percent": {"O 2p": 27, "Te 5s": 14, "the rest": 59}, "shares_of_the_highest_filled_state_percent": {"O 2p": 87, "Zn 3d": 12, "the rest": 1}, "shares_of_the_lowest_empty_state_percent": {"O 2p": 23, "Te 5s": 13, "the rest": 64}}, "ground_state": {"method": "r²SCAN", "program": "our DFT code", "energy_above_hull_meV_per_atom": 0, "magnetic_order": "none"}, "notes_on_the_results": {"notes": ["The rest of the states lies in shells that aren't named, such as most elements' outer s, or in no orbital, as between the atoms. At the conduction-band bottom it is so large that the named shells are a poor description. Most metals' empty p shells aren't projected on, so their neighbours' counts and shares take in part of that weight."]}, "run_times": {"this_property": ["Our DFT code, r²SCAN single point with density of states (12 atoms, 180 k-points, 1,859-point k-mesh for the density of states): 76 s on 16 vCPUs (Intel Xeon)."]}}